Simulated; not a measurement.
{"formula": "BaV6O11", "space_group": "Cmcm", "property": "Bader charges", "method": {"name": "r²SCAN+U (U = 1 eV on V), with Bader's analysis of the density", "program": "our DFT code", "known_error": "In our tests on over 100 crystals, our DFT code's and VASP's mean charges of an element differed by 0.01 e in the median, and by about 0.3 e at most, in perchlorates, where our DFT code's match a calculation with all the electrons."}, "notes": ["Sites are numbered by element in the order of the structure's list, and are given only where an element's atoms differ by 0.05 e or more.", "A Bader charge is not an oxidation state: in a salt it's usually smaller, and in an alloy it also counts how the atoms share the space.", "Our own script averages the atoms' charges, and gives any maximum of the density on a bond between two like atoms of a non-metal or metalloid to those atoms.", "The remaining notes are on the crystal's structure and ground state.", "In our tests on oxides, the gap in r²SCAN with a U missed measured ones by 0.5 eV on average, and was about as often too wide as too narrow.", "r²SCAN+U can choose the wrong magnetic order, or give one to a crystal that really has none.", "With a U, an order of the d orbitals can distort a crystal far more than it really does."], "structure": {"cell": {"a": 5.801, "b": 10.159, "c": 13.315}, "sites": [["Ba", "4c", 0, 0.1692, 0.25], ["V", "4a", 0, 0, 0], ["V", "4c", 0, 0.8341, 0.25], ["V", "8d", 0.25, 0.25, 0], ["V", "8f", 0, 0.4965, 0.6469], ["O", "4c", 0, 0.6529, 0.25], ["O", "8f", 0, 0.1716, 0.5847], ["O", "8f", 0, 0.3262, 0.0765], ["O", "8g", 0.2212, 0.4279, 0.25], ["O", "16h", 0.2429, 0.0885, 0.0783]], "relaxed_in": "r²SCAN+U (U = 1 eV on V)", "starting_structure": "a calculated one from the Materials Project"}, "values": {"mean_charges_e": {"Ba": 1.6, "V": 2.03, "O": -1.25}, "charges_of_unlike_sites_e": {"V1": 1.97, "V2": 1.89, "V3": 2.14, "V4": 2.01, "O1": -1.26, "O2": -1.26, "O3": -1.23, "O4": -1.28, "O5": -1.25}, "mean_basin_volumes_Å3": {"Ba": 21.0, "V": 7.7, "O": 11.7}}, "ground_state": {"method": "r²SCAN+U", "program": "our DFT code", "energy_above_hull_meV_per_atom": 10, "magnetic_order": "ferromagnetic"}, "notes_on_the_results": {"notes": ["The remaining notes are on the crystal's structure and ground state.", "The crystal's relaxation began in space group P6_3/mmc with 36 atoms in the primitive cell, and didn't keep that symmetry."]}, "run_times": {"this_property": ["Our DFT code, r²SCAN+U single point with Bader charges (36 atoms, 147 k-points, spin-polarised): 48 s on 16 vCPUs (AMD EPYC)."]}}